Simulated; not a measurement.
{"formula": "Mn(IO3)2", "space_group": "P2_1", "property": "band gap and magnetic moments under pressure", "method": {"name": "r²SCAN, from cells of slightly less and more volume with the shape and atoms relaxed, at 0 K", "program": "dft", "known_error": "In our tests of r²SCAN on nine mostly stiff crystals without moments, the gap's dE/d ln V was on average 1.0 eV from the measured one and its dE/dP 7 meV per GPa, though a soft crystal's error per GPa can be many times that, and those tests say nothing of a magnet's slopes."}, "notes": ["The slopes leave out spin–orbit coupling, which can change them.", "The remaining notes are on the crystal's structure and ground state.", "r²SCAN can choose the wrong magnetic order, or give one to a crystal that really has none."], "caution": "The crystal's structure or ground state is in some doubt; see the notes after the results.", "structure": {"cell": {"a": 5.62, "b": 5.108, "c": 9.676, "beta": 90.3}, "sites": [["Mn", "2a", 0.233, 0, 0.2445], ["I", "2a", 0.2622, 0.5695, 0.5671], ["I", "2a", 0.268, 0.0857, 0.8992], ["O", "2a", 0.0102, 0.2337, 0.3787], ["O", "2a", 0.0937, 0.2836, 0.7787], ["O", "2a", 0.1542, 0.2139, 0.0616], ["O", "2a", 0.3356, 0.7772, 0.4204], ["O", "2a", 0.4535, 0.7681, 0.1072], ["O", "2a", 0.4635, 0.7237, 0.6914]], "relaxed_in": "r²SCAN", "starting_structure": "a calculated one from the Materials Project"}, "values": {"gap_slope_with_pressure_meV_per_GPa": -66.8, "gap_slope_with_log_volume_eV": 1.52, "least_direct_gap_slope_with_log_volume_eV": 1.64, "log_moment_slope_with_log_volume": 0.02, "hydrostatic_bulk_modulus_GPa": 22.8}, "ground_state": {"method": "r²SCAN", "program": "dft", "energy_above_hull_meV_per_atom": 75, "band_gap_eV": 2.03, "band_gap_with_spin_orbit_eV": 2.0, "magnetic_order": "antiferromagnetic"}, "notes_on_the_results": {"notes": ["With 2% less and more volume (steps of 0.02 in ln V), and the shape and atoms relaxed, in the same magnetic order, the pressure changes by +0.49 and −0.43 GPa, which is a bulk modulus of 22.8 GPa. Each 1% of volume changes a by 0.04%, b by 1.04% and c by −0.08%, and the angles too.", "The r²SCAN gap changes by −30 meV when squeezed and by +31 meV when stretched, so dE/d ln V is 1.52 eV and dE/dP is −66.8 meV per GPa.", "The least direct gap changes by −32 meV when squeezed and by +33 meV when stretched, so its dE/d ln V is 1.64 eV and its dE/dP is −71.7 meV per GPa.", "The integral of the spin density's size, which is 0.55 μB per atom, changes by −0.04% when squeezed and by +0.04% when stretched, so d ln m/d ln V is 0.02.", "The remaining notes are on the crystal's structure and ground state.", "Learned potentials relaxed some other structures of this formula and put them higher, and DFT didn't calculate them, so one may still be lower.", "Without a U, the gap in r²SCAN of a compound with moments on an open d shell can be several times too narrow."]}, "run_times": {"this_property": ["r²SCAN relaxation in a fixed cell, 7 runs (18 atoms, 144 k-points, spin-polarised): from 74 s (3 steps) to 2.4 min (6 steps) on 16 vCPUs (AMD EPYC), summing to 13 min.", "r²SCAN single point with band energies, 3 runs (18 atoms, 144 k-points, spin-polarised): from 31 s (bands at 40 k-points) to 48 s (bands at 62 k-points) on 16 vCPUs (AMD EPYC), summing to 2.0 min.", "Together these used 3.9 vCPU-hours."]}}